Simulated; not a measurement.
{"formula": "Cs2KMnF6", "space_group": "Fm-3m", "property": "relaxed structure and ground state", "method": {"name": "BEEF-vdW", "program": "VASP 6.6.1", "in_general": "The crystal is relaxed with density functional theory in VASP, a plane-wave PAW code, using BEEF-vdW, a nonlocal van der Waals functional that was trained on molecules, solids and surfaces, with spin. DFT starts from a learned potential's guess (PET-MAD or PET-OMat) where that lies near the starting structure, and from the starting structure too where the guess goes far. A few collinear magnetic orders are tried wherever a moment survives, and the relaxation keeps the starting symmetry unless such an order lowers it. All this is at 0 K, for perfectly ordered crystals, without zero-point energy, spin–orbit coupling or a Hubbard U. VASP gives the energies, forces and stresses, and our own optimiser moves the atoms and the cell, with the stress corrected for the finite cutoff."}, "caution": "Some of these results are doubtful; see the notes after them.", "structure": {"cell": {"a": 9.339}, "sites": [["Cs", "8c", 0.25, 0.25, 0.25], ["K", "4a", 0, 0, 0], ["Mn", "4b", 0.5, 0.5, 0.5], ["F", "24e", 0.2869, 0, 0]], "relaxed_in": "BEEF-vdW", "starting_structure": "a calculated one from the Materials Project", "before_relaxation": {"space_group": "Fm-3m", "cell": {"a": 9.218}, "sites": [["Cs", "8c", 0.25, 0.25, 0.25], ["K", "4a", 0, 0, 0], ["Mn", "4b", 0.5, 0.5, 0.5], ["F", "24e", 0.2842, 0, 0]]}}, "values": {"volume_Å3_per_atom": 20.36, "density_g_per_cm3": 3.86, "formation_energy_eV_per_atom": -2.887, "band_gap_eV": 0.48, "least_direct_gap_eV": 0.52, "magnetic_order": "ferromagnetic", "net_spin_moment_μB_per_formula_unit": 4.0, "largest_atomic_spin_moment_μB": 3.25}, "notes_on_the_results": {"notes": ["Relaxed Cs₂KMnF₆: space group Fm-3m, 10 atoms in the primitive cell, 20.36 Å³ per atom, 3.86 g/cm³", "Neighbours: Cs has 12 F at 3.32 Å [distorted CsF₁₂ cuboctahedron]. K has 6 F at 2.68 Å [KF₆ octahedron]. Mn has 6 F at 1.99 Å [MnF₆ octahedron]. F has 1 Mn at 1.99 Å, 1 K at 2.68 Å and 4 Cs at 3.32 Å.", "Formation energy: −2.887 eV per atom, from bcc Cs (space group Im-3m), bcc K (space group Im-3m), α-Mn (space group I-43m, taken as ferrimagnetic, unlike the real metal) and F₂ molecules.", "Magnetism: undecided, since the lowest states are too close to rank with confidence. One has opposed spins and no net moment, and the results here are for another, which is ferromagnetic, with a net moment of 4.00 μB per formula unit (μ₀M = 0.229 T). The moments within atomic spheres, whose radii are about 0.4 of each atom's shortest bond and so grow with it, are Mn 3.25; F 0.04 and 0.01 μB.", "This is the lowest state found from 11 collinear starts. On one structure close to the final one, rougher runs with fewer k-points give the states these energies in meV per Mn, by the share of Mn–Mn pairs that are opposed: parallel, 0; half at 6.57 Å, +2.0; all at 6.57 Å, +3.4. With each relaxed and with the full k-points, the best other state lies within 0.1 meV per Mn of it. In the rougher runs, an opposed order at +3.4 meV per Mn has a gap in BEEF-vdW that is 0.05 eV wider than parallel spins'.", "The starting symmetry leaves electrons in a partly filled degenerate level, so strains that split it were tried too, and led to this state.", "Parallel spins gain 141 meV per Mn on leaving the crystal's symmetry, under which the electrons share a degenerate level's orbitals equally. That comes from filling some of those orbitals rather than others, together with the distortion, and mostly from the filling if the atoms hardly move.", "That distortion strains the crystal by up to 2.3% and shifts atoms by up to 0.08 Å, which is averaged out in the structure above. Before that averaging, Mn has 6 F (2 at 1.87 and 4 at 2.05 Å).", "Band gap (BEEF-vdW): 0.48 eV, indirect, from L to X. Both edges belong to the majority spin. The least direct gap within one spin is 0.52 eV, at X."]}, "run_times": {"this_calculation": ["The learned potential PET-OMat, first guess at the structure, which DFT may not use (10 atoms): 10 s on 4 vCPUs (Intel Xeon).", "VASP, BEEF-vdW single point, 10 runs (10 atoms, spin-polarised): from 33 s (3×3×3 k-mesh, light settings) to 2.3 min (6×6×6 k-mesh) on 16 vCPUs, summing to 14 min.", "VASP, BEEF-vdW single point, 6 runs (spin-polarised): from 1.9 min to 12 min (both of those: 20 atoms, 32 k-points, light settings) on 32 vCPUs, summing to 34 min.", "The learned potential PET-OMat, finite-difference Hessian to precondition DFT's relaxation, 2 runs (10 atoms): 8 to 12 s each on 4 vCPUs (AMD EPYC).", "VASP, BEEF-vdW relaxation, 2 runs (10 atoms, 5×5×5 k-mesh, spin-polarised): 2.4 min (3 steps) and 15 min (6 steps) on 16 vCPUs (Intel Xeon).", "VASP, BEEF-vdW single point with band energies (10 atoms, 5×5×5 k-mesh, bands at 81 k-points, spin-polarised): 4.7 min on 16 vCPUs (AMD EPYC).", "Together these used 28 vCPU-hours."]}}